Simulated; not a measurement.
{"formula": "NaSi2O4(OH)·H2O", "space_group": "Fdd2", "property": "second-order optical susceptibility", "method": {"name": "r²SCAN perturbation theory to third order, for the electrons at low frequency with the ions held", "program": "The DFT code, with our own scripts for the figures over directions", "known_error": "In our tests on 17 crystals with gaps over 1.5 eV in r²SCAN, a main entry was typically 15% from the one measured with infrared light and at worst 3 times it, in NaNO₂, and small entries were far rougher."}, "notes": ["The response has local fields but no excitons, and keeps r²SCAN's own gap, which is about 5.8 eV on its k-mesh, though a mesh can miss the band edges.", "d is half of χ⁽²⁾, in Voigt's notation with x, y and z along a, b and c. Symmetry, and Kleinman's at low frequency, gives the entries that aren't listed, and all change sign in the inverted crystal.", "A powder's d is Kurtz and Perry's root mean square over orientations, which ignores phase matching. The largest d is a size, without its sign.", "Miller's ratio is the powder's d over the cube of the mean linear susceptibility.", "The groups that contain hydrogen are held in one orientation here. In a real crystal such groups often turn or are disordered, which can average their share of the effect away.", "The remaining notes are on the crystal's structure and ground state.", "The gap in r²SCAN is typically 20 to 30% too narrow, by our tests."], "structure": {"cell": {"a": 15.946, "b": 18.212, "c": 7.114}, "sites": [["Na", "16b", 0.1103, 0.0119, 0], ["H", "16b", 0.0038, 0.38, 0.6066], ["H", "16b", 0.0159, 0.3866, 0.3888], ["H", "16b", 0.0889, 0.4254, 0.1708], ["Si", "16b", 0.0249, 0.1588, 0.5127], ["Si", "16b", 0.1038, 0.2735, 0.7588], ["O", "16b", 0.0087, 0.4154, 0.5055], ["O", "16b", 0.0147, 0.3139, 0.8096], ["O", "16b", 0.0432, 0.3536, 0.1705], ["O", "16b", 0.0785, 0.0861, 0.4555], ["O", "16b", 0.0918, 0.2247, 0.5682], ["O", "16b", 0.1196, 0.4745, 0.1868]], "relaxed_in": "r²SCAN", "starting_structure": "a measured one from the Crystallography Open Database"}, "values": {"powder_d_pm_per_V": 0.08, "largest_d_with_pump_and_harmonic_polarised_alike_pm_per_V": 0.19, "light_polarised_for_that_d": "along c", "d_pm_per_V": {"d33": -0.19, "d31": 0.06, "d32": -0.01}, "refractive_indices_for_light_polarised": {"along a": 1.499, "along b": 1.524, "along c": 1.513}, "miller_ratio_pm_per_V": 0.04}, "measured": ["Measured: refractive index 1.523 (grumantite, at 589 nm, greatest principal value).", "Measured: refractive index 1.507 (at 589 nm, middle principal value).", "Measured: refractive index 1.494 (at 589 nm, least principal value).", "Measured: refractive index 1.494 (grumantite, at 589 nm, least principal value)."], "ground_state": {"method": "r²SCAN", "program": "dft", "energy_above_hull_meV_per_atom": 0, "magnetic_order": "none"}, "run_times": {"this_property": ["r²SCAN DFPT Raman tensors and χ⁽²⁾ with their ground state (48 atoms, 3×3×3 k-mesh, further k-points of its own for the field's response): 3.0 min on 16 vCPUs (Intel Xeon)."]}}